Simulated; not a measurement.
{"series": "The hop of an interstitial Sb in crystals with a gap, at the charge +3", "what_changes": "the host", "about": "These values are gathered from the members' own records, and the series may have further members that aren't given here. A pair of members is compared in the methods that have both. The methods disagree on it if two put it in opposite orders, each by more than any stated margin, and it's otherwise too close to tell if one is within that margin. Signs are counted likewise. A percentage is null where the mean size is within the margin. Agreement between methods doesn't show that they're right.", "quantities": [{"quantity": "the migration volume, in Å³", "methods_and_checks": ["Plane-wave PAW DFT, from supercells' stresses, with each method on its own lattice. This kind missed its check against measurements. The main methods missed five measured migration volumes, all small, by 93% of their mean size on average. Only one was in a host with a gap, germanium, where r²SCAN has the right sign but over twice the size. No saddle's anisotropy was checked. A migration volume can depend on the supercell's size, mostly in oxides and Ge. In r²SCAN a larger supercell changed 13 of 77 migration volumes by over 10% and 0.5 Å³, with a median of 19% among those. Ten of them were among the 32 in oxides, and two among the five in Ge."], "members": [{"member": "4H-SiC", "note": "The atom that moves most is Si. In its lowest form the added Sb has taken a site of Si, and the atom between the sites is the Si that it ousted.", "r²SCAN": 2.1}, {"member": "quartz-type GeO2", "note": "The atom that moves most is Ge."}, {"member": "rhombohedral LaAlO3"}, {"member": "rutile GeO2", "note": "The atom that moves most is O. In its lowest form the added Sb has taken a site of Ge, and the lattice nearby has made room for the Ge that it ousted."}, {"member": "rutile SnO2", "note": "The atom that moves most is Sn."}, {"member": "zinc-blende BN", "note": "The atom that moves most is N. In its lowest form the added Sb has taken a site of B, and the atom between the sites is the B that it ousted.", "r²SCAN": 6.5, "PBEsol": 6.1}, {"member": "zinc-blende CdTe", "note": "In its lowest form the added Sb has taken a site of Cd, and the atom between the sites is the Cd that it ousted.", "r²SCAN": -10.7, "HSE06": -10.7, "PBEsol": -12.3}, {"member": "zinc-blende InP", "r²SCAN": -2.5, "PBEsol": -3.6}, {"member": "zinc-blende ZnSe", "note": "The atom that moves most is Zn."}, {"member": "zircon-type HfSiO4", "note": "In its lowest form the added Sb has taken a site of Hf, and the atom between the sites is the Hf that it ousted."}, {"member": "zircon-type ZrSiO4", "note": "In its lowest form the added Sb has taken a site of Zr, and the atom between the sites is the Zr that it ousted.", "r²SCAN": -2.0, "HSE06": -1.7, "PBEsol": -2.5}, {"member": "β-Ga2O3", "note": "In its lowest form the added Sb has taken a site of Ga, and the lattice nearby has made room for the Ga that it ousted."}]}]}